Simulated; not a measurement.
{"formula": "Ac2PH2Cl", "space_group": "P-3m1", "property": "elastic stiffness", "method": {"name": "r²SCAN, from the stresses under strains of about 1% with the atoms relaxed, at 0 K", "program": "dft", "known_error": "In our tests of r²SCAN on semiconductors and insulators without moments, the bulk modulus was typically 6% from the measured one (167 crystals), and the shear modulus 4%, mostly too high (57)."}, "notes": ["The constants are the independent ones, in Voigt's notation, with x along a and y in the plane of a and b.", "The first three moduli are a polycrystal's, as Hill's means of Reuss's and Voigt's bounds, and they give the sound speeds and the Debye temperature. The hydrostatic bulk modulus is a single crystal's, in the limit of zero pressure. The minimum conductivity is Cahill's estimate of what vibrations alone would carry in the same solid fully disordered, at high temperature, and isn't the crystal's.", "An elastically stable crystal can still have unstable vibrations.", "The values leave out spin–orbit coupling.", "The remaining notes are on the crystal's structure and ground state.", "The gap in r²SCAN is typically 20 to 30% too narrow, by our tests."], "structure": {"cell": {"a": 4.288, "c": 8.049}, "sites": [["Ac", "2d", "1/3", "2/3", 0.2313], ["P", "1a", 0, 0, 0], ["H", "2d", "1/3", "2/3", 0.7256], ["Cl", "1b", 0, 0, 0.5]], "relaxed_in": "r²SCAN", "starting_structure": "a calculated one from the Alexandria database"}, "values": {"bulk_modulus_GPa": 55.6, "shear_modulus_GPa": 38.9, "young_modulus_GPa": 94.6, "poisson_ratio": 0.22, "elastically_stable": true, "elastic_constants_GPa": {"C11": 132, "C12": 35.1, "C13": 32.0, "C33": 66.1, "C44": 39.4, "C14": -8.9}, "density_g_per_cm3": 6.77, "hydrostatic_bulk_modulus_GPa": 52.5, "bulk_modulus_bounds_GPa": [52.5, 58.7], "shear_modulus_bounds_GPa": [37.0, 40.8], "universal_anisotropy_index": 0.64, "bulk_over_shear_modulus": 1.43, "young_moduli_along_x_y_z_GPa": [110, 110, 53.8], "linear_compressibilities_along_x_y_z_per_TPa": [3.79, 3.79, 11.5], "longitudinal_sound_speed_km_per_s": 3.98, "transverse_sound_speed_km_per_s": 2.4, "mean_sound_speed_km_per_s": 2.65, "debye_temperature_K": 284, "minimum_lattice_thermal_conductivity_W_per_m_K": 0.63}, "ground_state": {"method": "r²SCAN", "program": "dft", "energy_above_hull_meV_per_atom": 0, "magnetic_order": "none"}, "run_times": {"this_property": ["r²SCAN relaxation in a fixed cell for the elastic constants, 4 runs (6 atoms, 196 k-points): from 11 s (4 steps) to 26 s (5 steps) on 16 vCPUs, summing to 68 s.", "r²SCAN relaxation in a fixed cell for the elastic constants (6 atoms, 196 k-points, 1 step): 19 s on 4 vCPUs (Intel Xeon).", "Together these used 19 vCPU-minutes."]}}